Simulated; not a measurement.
{"formula": "TiCo", "space_group": "Pm-3m", "property": "the elastic constants, and the bulk, shear and Young's moduli, in HSE06", "method": {"name": "small strains in HSE06, starting from the crystal as relaxed in HSE06", "program": "dft", "run_in": "HSE06", "in_general": "The crystal is relaxed in HSE06, with D3 dispersion if its ground state is in HSE06+D3 or has layers, chains or molecules, and strained slightly along each independent direction, in its magnetic order. Each cell's atoms are relaxed on a coarse k-mesh, and r²SCAN's change of stress on a fine one corrects for that, except in magnetic, correlated or nearly gapless insulators. The moduli are Hill's means at 0 K. The DFT code relaxes the crystal and each strained cell's atoms, and gives the stresses. Our own scripts combine them and fit the constants.", "caveats": ["Those differ slightly, which adds to the error of any difference between the runs, and can by itself fail a check."]}, "caution": "Some of these results are doubtful; see the notes after them.", "structure": {"cell": {"a": 3.019}, "sites": [["Ti", "1a", 0, 0, 0], ["Co", "1b", 0.5, 0.5, 0.5]], "relaxed_in": "HSE06", "starting_structure": "a calculated one from the Materials Project"}, "values": {"bulk_modulus_in_HSE06_in_GPa": 146, "shear_modulus_in_HSE06_in_GPa": 106, "Young's_modulus_in_HSE06_in_GPa": 257}, "notes_on_the_results": {"notes": ["The DFT code strained the relaxed crystal in HSE06. Its largest moment is 1.79 μB. Its stresses are corrected for a coarse k-mesh by runs of r²SCAN. r²SCAN has next to no gap there, so a second coarse mesh checks that correction. HSE06 is poor for d metals. In a magnetic alloy or element, HSE06 has several states of the d orbitals, and one of lower symmetry may lie below this one. In our tests in HSE06 one did in four of eight such metals, by 0.04 to 0.21 eV per atom.", "Elastic constants in GPa (atoms relaxed under strains of about 2%): C₁₁ = 272, C₁₂ = 83.9, C₄₄ = 115.", "A polycrystal, by Hill's mean: bulk modulus 146 GPa, shear modulus 106 GPa, Young's modulus 257 GPa, Poisson's ratio 0.21.", "With 2,000 k-points on the coarse mesh in place of 1,458, the bulk and shear moduli are 146 and 106 GPa, and single strains' stiffnesses move by up to 2%.", "Held at HSE06's lattice and not its own, and with its atoms relaxed, r²SCAN gives a bulk modulus of 140 GPa and a shear modulus of 86.1 GPa."], "on_the_method": {"caveats": ["The DFT code strained the relaxed crystal in HSE06. Its largest moment is 1.79 μB. Its stresses are corrected for a coarse k-mesh by runs of r²SCAN.", "With 2,000 k-points on the coarse mesh in place of 1,458, the bulk and shear moduli are 146 and 106 GPa, and single strains' stiffnesses move by up to 2%.", "r²SCAN has next to no gap there, so a second coarse mesh checks that correction. HSE06 is poor for d metals. In a magnetic alloy or element, HSE06 has several states of the d orbitals, and one of lower symmetry may lie below this one. In our tests in HSE06 one did in four of eight such metals, by 0.04 to 0.21 eV per atom."]}}, "run_times": {"this_calculation": ["r²SCAN relaxation in a fixed cell for the elastic constants, 3 runs (2 atoms, 27×27×27 k-mesh, spin-polarised, 1 step): 12 to 66 s each on 16 vCPUs, summing to 2.0 min.", "HSE06 relaxation in a fixed cell for the elastic constants, 3 runs (2 atoms, 1,458 k-points, spin-polarised, 1 step): 3.6 to 5.4 min each on 16 vCPUs (Intel Xeon), summing to 14 min.", "r²SCAN single point for the elastic constants, 5 runs (2 atoms, spin-polarised): from 7 s (1,458 k-points) to 15 s (2,000 k-points) on 4 vCPUs (Intel Xeon), summing to 62 s.", "r²SCAN single point for the elastic constants (2 atoms, 27×27×27 k-mesh, spin-polarised): 31 s on 4 vCPUs (Intel Xeon).", "r²SCAN single point for the elastic constants, 2 runs (2 atoms, 27×27×27 k-mesh, spin-polarised): 37 to 38 s each on 16 vCPUs.", "HSE06 single point for the elastic constants, 2 runs (2 atoms, 2,000 k-points, spin-polarised): 3.2 to 4.8 min each on 16 vCPUs (AMD EPYC).", "Together these used 7.0 vCPU-hours."]}}